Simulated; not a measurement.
{"material": "VCoSi on CdSe(0001)", "family": "metallic compounds on III–V and II–VI semiconductors", "design": {"semiconductor": "CdSe", "face": "(0001)", "contact": "VCoSi"}, "name": "VCoSi on CdSe(0001)", "semiconductor": "CdSe", "semiconductor_face": "(0001)", "contact": "VCoSi", "contact_structure": "relaxed from COD 8102916", "contact_space_group": "Pnma", "spin": "none, so any magnetic order is left out", "terminating_element": null, "segregated_element": null, "method": "Periodic cells of alternating semiconductor and contact, each with two interfaces and its own orientation of the contact, which takes the strain. The learned potential PET-MAD chose each cell's endings and arrangement. Our DFT code then relaxed all but the semiconductor's middle in r²SCAN (PAW, 480 eV). A barrier joins r²SCAN's Fermi level to the bulk's HSE06 band edges through the electrostatic potential in that middle, with spin–orbit coupling in the valence edge. It is the named face's, and the interface energy is the mean of that face's and the opposite one's. The interface energy is against the bulk semiconductor and the strained contact, whose strain energy is the learned potential's, at the chemical potentials given, and against the pure element for any added atoms. A relaxation has settled once its forces are under 0.12 eV/Å and the next step promises under 0.03 eV, or once they are under 0.35 eV/Å and two steps have gained under 0.03 eV.", "check_against_measurements": {"summary": "This method failed its comparison with measurements on such contacts. Against 47 published barriers of cleanly laid contacts on III–V crystals, nearly all pure metals and two on an antimony-covered face, it was 0.30 eV off (root mean square), and 0.19 eV too low on average. The difference between two contacts on one crystal was 0.22 eV off, which is worse than the 0.17 eV of predicting none, though the difference between two semiconductors under one metal did beat that. These compounds, the ordered alloys and interface energies are unchecked. So these values are this method's, and aren't known to be a real contact's.", "properties": {}}, "notes": ["with one cell, the barrier is that of the arrangement found, and another search could give a different one", "on this polar face the barrier is rough, as the potential's slope in the semiconductor's middle is followed in a straight line to the face", "every interface is clean and at 0 K; the search lets the outer 3 to 4 Å of each crystal mix, which for a reactive metal can take up most or all of the contact, as that may be only 11 Å thick", "the search is short and can miss the lowest arrangement, and the barriers have no image lowering or band bending", "the k-mesh is shifted to leave out the zone's centre, so states at a band's very edge aren't sampled; a negative barrier means that the Fermi level lies in the band, and its size is rough", "VASP supplied the band edges' small steps from the k-mesh to the true extrema, and the spin–orbit shift", "the search could add or remove outer atoms, so the element that meets the contact needn't be the one that usually ends this face", "the comparison with measurements above has no II–VI crystal; in a separate one, electron barriers on ZnS, ZnTe and CdTe were nearly 0.4 eV too low"], "caution": "Some of these results are doubtful; see the notes after them.", "electron_barrier_eV": -0.43, "hole_barrier_eV": 1.84, "hse06_band_gap_eV": 1.41, "interface_energy_J_per_m2": 1.58, "values_are": "means over the cells", "cells_without_a_result": 0, "barrier_standard_error_eV": 0.14, "barrier_standard_error_is": "from the 0.14 eV by which such a contact's cells usually scatter", "chemical_potentials_against_the_elements_eV": {"Cd": -0.76, "Se": -0.76, "V": -0.55, "Co": -0.55, "Si": -0.55}, "cells": [{"contact_face": "(001)", "contact_strains_percent": [-3.0, -5.6], "area_angstrom2": 114.5, "formula": "Cd48Co54Se56Si53V54", "electron_barrier_eV": -0.43, "hole_barrier_eV": 1.84, "interface_energy_J_per_m2": 1.58, "rough_electron_barrier_at_the_opposite_face_eV": 0.02, "depth_of_the_deepest_atom_whose_bonding_differs_from_the_bulks_angstrom": 4.0, "k_mesh": [4, 4, 1], "largest_force_eV_per_angstrom": 0.107, "relaxation_settled": true, "thickest_mixed_layer_angstrom": 0.4, "contact_atoms": 161, "contact_atoms_over_3.6_angstrom_from_the_semiconductors": 118, "structure_from_the_learned_potential": {"lattice_angstrom": [[-2.173, 11.292, 0.0], [-8.692, -7.528, 0.0], [-4.496, -0.684, 41.985]], "species": ["V", "V", "V", "V", "V", "V", "Si", "Si", "Si", "Si", "Si", "Si", "Co", "Co", "Co", "Co", "Co", "Co", "Co", "Co", "Co", "Co", "Co", "Co", "Si", "Si", "Si", "Si", "Si", "V", "Si", "V", "V", "V", "V", "V", "Se", "Se", "Se", "Se", "Se", "Se", "Cd", "Cd", "Cd", "Cd", "Cd", "Cd", "Se", "Se", "Se", "Se", "Se", "Se", "Se", "Cd", "Cd", "Cd", "Cd", "Cd", "Cd", "Cd", "Se", "Se", "Se", "Se", "Se", "Se", "Se", "Cd", "Cd", "Cd", "Cd", "Cd", "Cd", "Cd", "Se", "Se", "Se", "Se", "Se", "Se", "Se", "Cd", "Cd", "Cd", "Cd", "Cd", "Cd", "Cd", "Se", "Se", "Se", "Se", "Se", "Se", "Se", "Cd", "Cd", "Cd", "Cd", "Cd", "Cd", "Cd", "Se", "Se", "Se", "Se", "Se", "Se", "Se", "Cd", "Cd", "Cd", "Cd", "Cd", "Cd", "Cd", "Se", "Se", "Se", "Se", "Se", "Se", "Se", "Cd", "Cd", "Cd", "Cd", "Cd", "Cd", "Cd", "Se", "Se", "Se", "Se", "Se", "Se", "Se", "Co", "Co", "Co", "Co", "Co", "Co", "Se", "Si", "Si", "Si", "Si", "Si", "V", "V", "V", "V", "V", "V", "V", "V", "V", "V", "V", "V", "Si", "Si", "Si", "Si", "Si", "Si", "Co", "Co", "Co", "Co", "Co", "Co", "Co", "Co", "Co", "Co", "Co", "Co", "Si", "Si", "Si", "Si", "Si", "Si", "V", "V", "V", "V", "V", "V", "V", "V", "V", "V", "V", "V", "Si", "Si", "Si", "Si", "Si", "Si", "Co", "Co", "Co", "Co", "Co", "Co", "Co", "Co", "Co", "Co", "Co", "Co", "Si", "Si", "Si", "Si", "Si", "Si", "V", "V", "V", "V", "V", "V", "V", "V", "V", "V", "V", "V", "Si", "Si", "Si", "Si", "Si", "Si", "Co", "Co", "Co", "Co", "Co", "Co", "Co", "Co", "Co", "Co", "Co", "Co", "Si", "Si", "Si", "Si", "Si", "Si", "V", "V", "V", "V", "V", "V"], "cartesian_positions_angstrom": [[-5.753, -3.881, -16.433], [-3.595, 2.421, -16.441], [-5.733, 4.916, -16.436], [-10.12, 1.156, -16.427], [-7.951, -1.387, -16.397], [-1.448, -0.092, -16.375], [-3.298, 4.835, -16.183], [-7.702, 1.041, -16.156], [-1.183, 2.336, -16.142], [-5.51, -1.485, -16.118], [-9.883, 3.562, -16.092], [-5.502, 7.319, -16.09], [-6.053, 2.486, -15.735], [-8.212, 4.998, -15.719], [-8.247, -3.706, -15.706], [-3.825, -0.072, -15.699], [-3.857, 8.798, -15.684], [-1.6, 6.214, -15.684], [-6.275, 0.081, -14.858], [-8.432, 2.59, -14.838], [-4.037, 6.354, -14.827], [-8.468, -6.149, -14.838], [-4.079, -2.431, -14.789], [-1.962, 3.842, -14.754], [-4.701, 1.455, -14.391], [-6.833, 3.982, -14.332], [-6.847, -4.79, -14.318], [-2.45, 7.759, -14.284], [-2.49, -1.021, -14.17], [-4.332, 3.92, -14.149], [-9.033, -2.311, -14.074], [-8.678, 0.165, -14.053], [-2.225, 1.439, -14.047], [-6.537, -2.384, -14.03], [-6.507, 6.352, -14.006], [-2.2, 10.213, -13.95], [-6.623, -0.339, -12.633], [-4.404, 5.852, -12.605], [-8.864, 2.259, -12.594], [-4.547, -2.91, -12.571], [-0.229, 1.157, -12.598], [-4.219, 2.252, -12.256], [-1.89, 3.914, -12.121], [-7.283, -3.901, -11.773], [-3.393, 8.713, -11.767], [-7.09, 4.594, -11.746], [-3.525, -0.385, -11.721], [-9.292, -0.691, -11.576], [-2.122, 3.781, -9.461], [-4.264, 7.62, -9.415], [-6.538, 3.816, -9.307], [-6.59, -3.843, -9.263], [-4.271, -0.069, -9.236], [-2.185, 11.249, -9.465], [-8.718, -0.033, -9.14], [-8.77, -5.188, -8.389], [-2.249, 6.235, -8.372], [-6.501, -1.322, -8.416], [-8.787, 2.6, -8.41], [-2.021, -1.24, -8.328], [-4.299, 2.513, -8.46], [-6.443, 6.334, -8.425], [-8.692, -5.018, -5.757], [-2.173, 6.273, -5.757], [-6.519, -1.255, -5.757], [-8.692, 2.509, -5.757], [-2.173, -1.255, -5.757], [-4.346, 2.509, -5.757], [-6.519, 6.273, -5.757], [-6.519, -3.764, -4.877], [-8.692, 0.0, -4.877], [-4.346, 0.0, -4.877], [-6.519, 3.764, -4.877], [0.0, 0.0, -4.877], [-2.173, 3.764, -4.877], [-4.346, 7.528, -4.877], [-6.519, -3.764, -2.212], [-8.692, 0.0, -2.212], [-4.346, 0.0, -2.212], [-6.519, 3.764, -2.212], [0.0, 0.0, -2.212], [-2.173, 3.764, -2.212], [-4.346, 7.528, -2.212], [-8.692, -5.018, -1.332], [-2.173, 6.273, -1.332], [-6.519, -1.255, -1.332], [-8.692, 2.509, -1.332], [-2.173, -1.255, -1.332], [-4.346, 2.509, -1.332], [-6.519, 6.273, -1.332], [-8.692, -5.018, 1.332], [-2.173, 6.273, 1.332], [-6.519, -1.255, 1.332], [-8.692, 2.509, 1.332], [-2.173, -1.255, 1.332], [-4.346, 2.509, 1.332], [-6.519, 6.273, 1.332], [-6.519, -3.764, 2.212], [-8.692, 0.0, 2.212], [-4.346, 0.0, 2.212], [-6.519, 3.764, 2.212], [0.0, 0.0, 2.212], [-2.173, 3.764, 2.212], [-4.346, 7.528, 2.212], [-6.519, -3.764, 4.877], [-8.692, 0.0, 4.877], [-4.346, 0.0, 4.877], [-6.519, 3.764, 4.877], [0.0, 0.0, 4.877], [-2.173, 3.764, 4.877], [-4.346, 7.528, 4.877], [-8.692, -5.018, 5.757], [-2.173, 6.273, 5.757], [-6.519, -1.255, 5.757], [-8.692, 2.509, 5.757], [-2.173, -1.255, 5.757], [-4.346, 2.509, 5.757], [-6.519, 6.273, 5.757], [-8.776, -5.062, 8.438], [-2.265, 6.283, 8.387], [-6.478, -1.355, 8.495], [-8.693, 2.488, 8.45], [-2.211, -1.276, 8.444], [-4.354, 2.486, 8.505], [-6.562, 6.332, 8.443], [-8.696, -0.079, 8.835], [-0.038, -0.056, 9.176], [-2.2, 3.789, 9.278], [-6.608, -3.864, 9.364], [-6.533, 3.773, 9.285], [-4.415, 7.531, 9.389], [-4.367, -0.006, 9.437], [-6.255, 1.197, 11.747], [-6.705, 4.652, 11.77], [-1.871, 4.833, 11.789], [-3.673, -0.874, 11.936], [-3.612, 7.708, 11.923], [-7.623, -4.188, 11.921], [-10.007, 4.039, 11.971], [-8.497, 5.56, 13.077], [-1.926, 6.664, 13.178], [-4.483, 0.877, 13.22], [-4.275, 9.424, 13.224], [-6.223, 2.93, 13.238], [-8.802, -2.8, 13.233], [-9.142, 0.808, 13.411], [-2.614, 2.03, 13.477], [-4.821, 4.602, 13.55], [-6.944, -1.698, 13.542], [-6.946, 7.094, 13.575], [-0.564, -0.476, 13.648], [-8.876, -5.502, 13.775], [-4.603, -1.81, 13.99], [-4.578, 6.944, 14.03], [-6.812, 0.623, 14.069], [-8.902, 3.155, 14.05], [-2.503, 4.374, 14.074], [-6.724, -3.664, 15.03], [-4.513, 2.607, 15.076], [-6.708, 5.098, 15.086], [-2.339, 8.821, 15.079], [-2.412, 0.149, 15.094], [-8.88, -1.153, 15.113], [-9.124, 5.245, 15.265], [-9.121, -3.565, 15.326], [-4.765, 9.007, 15.333], [-2.598, 6.449, 15.354], [-4.781, 0.206, 15.361], [-6.913, 2.714, 15.37], [-10.757, 3.816, 15.735], [-2.06, 2.528, 15.757], [-8.585, 1.286, 15.777], [-6.43, -1.21, 15.806], [-6.407, 7.566, 15.793], [-4.242, 5.043, 15.83], [-8.407, 3.676, 16.683], [-4.046, 7.426, 16.703], [-8.374, -5.131, 16.685], [-4.045, -1.369, 16.711], [-1.855, 4.9, 16.726], [-6.216, 1.146, 16.732], [-10.035, 2.251, 17.123], [-5.687, 6.008, 17.156], [-1.323, 0.984, 17.146], [-5.692, -2.79, 17.128], [-3.488, 3.478, 17.157], [-7.857, -0.264, 17.174], [-8.084, 6.113, 17.389], [-3.728, 9.894, 17.417], [-8.081, -2.659, 17.42], [-3.724, 1.102, 17.438], [-1.562, 7.383, 17.432], [-5.893, 3.618, 17.45], [-10.247, 4.241, 18.56], [-5.911, 8.011, 18.563], [-1.547, 2.983, 18.568], [-5.897, -0.786, 18.567], [-3.727, 5.496, 18.564], [-8.082, 1.749, 18.553], [-7.858, 4.127, 18.845], [-3.517, 7.883, 18.851], [-7.85, -4.666, 18.839], [-3.507, -0.903, 18.854], [-1.334, 5.372, 18.865], [-5.683, 1.604, 18.868], [-1.874, 9.302, 19.268], [-6.221, 5.541, 19.287], [-1.871, 0.516, 19.28], [-6.214, -3.25, 19.273], [-4.043, 3.024, 19.291], [-8.39, -0.741, 19.294], [-8.589, 5.682, 20.208], [-4.242, 9.443, 20.21], [-8.581, -3.11, 20.208], [-4.236, 0.657, 20.213], [-2.072, 6.939, 20.207], [-6.416, 3.177, 20.204], [-2.601, 10.863, 20.632], [-6.949, 7.103, 20.642], [-2.596, 2.079, 20.639], [-6.944, -1.69, 20.638], [-4.773, 4.594, 20.637], [-9.122, 0.831, 20.63], [-8.903, 3.219, 20.923], [-4.557, 6.98, 20.931], [-8.895, -5.569, 20.923], [-4.555, -1.803, 20.931], [-2.38, 4.464, 20.932], [-6.728, 0.698, 20.93], [-2.388, 8.855, 22.05], [-6.728, 5.092, 22.06], [-2.381, 0.074, 22.059], [-6.725, -3.686, 22.068], [-4.556, 2.582, 22.055], [-8.9, -1.182, 22.056], [-9.118, 5.226, 22.356], [-4.779, 8.986, 22.357], [-9.115, -3.567, 22.353], [-4.771, 0.199, 22.357], [-2.597, 6.47, 22.349], [-6.949, 2.701, 22.336], [-10.756, 3.803, 22.767], [-6.415, 7.572, 22.783], [-2.055, 2.54, 22.776], [-6.415, -1.216, 22.778], [-4.235, 5.055, 22.775], [-8.586, 1.285, 22.77], [-8.392, 3.647, 23.695], [-4.044, 7.413, 23.706], [-8.384, -5.125, 23.734], [-4.045, -1.356, 23.737], [-1.867, 4.908, 23.72], [-6.221, 1.141, 23.714], [-10.038, 2.23, 24.114], [-5.681, 6.001, 24.131], [-1.33, 0.975, 24.129], [-5.687, -2.766, 24.143], [-3.501, 3.485, 24.122], [-7.86, -0.277, 24.135], [-8.07, 6.146, 24.426], [-3.741, 9.894, 24.422], [-8.075, -2.67, 24.424], [-3.728, 1.109, 24.428], [-1.552, 7.366, 24.418], [-5.895, 3.608, 24.374]]}, "structure_relaxed_in_r2scan": {"lattice_angstrom": [[-2.173, 11.292, 0.0], [-8.692, -7.528, 0.0], [-4.502, -0.685, 42.046]], "species": ["V", "V", "V", "V", "V", "V", "Si", "Si", "Si", "Si", "Si", "Si", "Co", "Co", "Co", "Co", "Co", "Co", "Co", "Co", "Co", "Co", "Co", "Co", "Si", "Si", "Si", "Si", "Si", "V", "Si", "V", "V", "V", "V", "V", "Se", "Se", "Se", "Se", "Se", "Se", "Cd", "Cd", "Cd", "Cd", "Cd", "Cd", "Se", "Se", "Se", "Se", "Se", "Se", "Se", "Cd", "Cd", "Cd", "Cd", "Cd", "Cd", "Cd", "Se", "Se", "Se", "Se", "Se", "Se", "Se", "Cd", "Cd", "Cd", "Cd", "Cd", "Cd", "Cd", "Se", "Se", "Se", "Se", "Se", "Se", "Se", "Cd", "Cd", "Cd", "Cd", "Cd", "Cd", "Cd", "Se", "Se", "Se", "Se", "Se", "Se", "Se", "Cd", "Cd", "Cd", "Cd", "Cd", "Cd", "Cd", "Se", "Se", "Se", "Se", "Se", "Se", "Se", "Cd", "Cd", "Cd", "Cd", "Cd", "Cd", "Cd", "Se", "Se", "Se", "Se", "Se", "Se", "Se", "Cd", "Cd", "Cd", "Cd", "Cd", "Cd", "Cd", "Se", "Se", "Se", "Se", "Se", "Se", "Se", "Co", "Co", "Co", "Co", "Co", "Co", "Se", "Si", "Si", "Si", "Si", "Si", "V", "V", "V", "V", "V", "V", "V", "V", "V", "V", "V", "V", "Si", "Si", "Si", "Si", "Si", "Si", "Co", "Co", "Co", "Co", "Co", "Co", "Co", "Co", "Co", "Co", "Co", "Co", "Si", "Si", "Si", "Si", "Si", "Si", "V", "V", "V", "V", "V", "V", "V", "V", "V", "V", "V", "V", "Si", "Si", "Si", "Si", "Si", "Si", "Co", "Co", "Co", "Co", "Co", "Co", "Co", "Co", "Co", "Co", "Co", "Co", "Si", "Si", "Si", "Si", "Si", "Si", "V", "V", "V", "V", "V", "V", "V", "V", "V", "V", "V", "V", "Si", "Si", "Si", "Si", "Si", "Si", "Co", "Co", "Co", "Co", "Co", "Co", "Co", "Co", "Co", "Co", "Co", "Co", "Si", "Si", "Si", "Si", "Si", "Si", "V", "V", "V", "V", "V", "V"], "cartesian_positions_angstrom": [[-5.761, -3.877, -16.475], [-3.598, 2.405, -16.457], [-5.733, 4.905, -16.48], [-10.118, 1.146, -16.465], [-7.954, -1.379, -16.424], [-1.462, -0.078, -16.386], [-3.298, 4.834, -16.214], [-7.692, 1.053, -16.169], [-1.176, 2.347, -16.148], [-5.513, -1.471, -16.146], [-9.882, 3.57, -16.122], [-5.498, 7.317, -16.114], [-6.026, 2.491, -15.753], [-8.199, 5.014, -15.741], [-8.253, -3.674, -15.713], [-3.835, -0.052, -15.737], [-3.828, 8.788, -15.692], [-1.571, 6.202, -15.704], [-6.289, 0.074, -14.843], [-8.44, 2.597, -14.837], [-4.036, 6.338, -14.838], [-8.473, -6.157, -14.822], [-4.102, -2.447, -14.804], [-1.994, 3.846, -14.752], [-4.705, 1.447, -14.365], [-6.839, 3.978, -14.356], [-6.868, -4.796, -14.339], [-2.453, 7.722, -14.287], [-2.515, -1.044, -14.217], [-4.298, 3.912, -14.144], [-9.063, -2.327, -14.057], [-8.679, 0.16, -14.058], [-2.217, 1.397, -14.085], [-6.545, -2.377, -14.05], [-6.49, 6.349, -14.002], [-2.191, 10.219, -13.979], [-6.685, -0.372, -12.643], [-4.383, 5.856, -12.643], [-8.889, 2.237, -12.623], [-4.532, -2.901, -12.607], [-0.261, 1.113, -12.601], [-4.325, 2.295, -12.192], [-1.9, 3.817, -12.133], [-7.24, -3.846, -11.775], [-3.364, 8.788, -11.763], [-7.12, 4.717, -11.738], [-3.396, -0.313, -11.737], [-9.421, -0.686, -11.594], [-2.108, 3.779, -9.439], [-4.285, 7.598, -9.398], [-6.536, 3.801, -9.31], [-6.568, -3.848, -9.233], [-4.271, -0.058, -9.235], [-2.194, 11.239, -9.425], [-8.718, -0.032, -9.148], [-8.753, -5.179, -8.404], [-2.245, 6.248, -8.385], [-6.499, -1.31, -8.44], [-8.768, 2.585, -8.432], [-2.051, -1.265, -8.342], [-4.299, 2.512, -8.496], [-6.437, 6.312, -8.431], [-8.692, -5.018, -5.757], [-2.173, 6.273, -5.757], [-6.519, -1.255, -5.757], [-8.692, 2.509, -5.757], [-2.173, -1.255, -5.757], [-4.346, 2.509, -5.757], [-6.519, 6.273, -5.757], [-6.519, -3.764, -4.877], [-8.692, 0.0, -4.877], [-4.346, 0.0, -4.877], [-6.519, 3.764, -4.877], [0.0, 0.0, -4.877], [-2.173, 3.764, -4.877], [-4.346, 7.528, -4.877], [-6.519, -3.764, -2.212], [-8.692, 0.0, -2.212], [-4.346, 0.0, -2.212], [-6.519, 3.764, -2.212], [0.0, 0.0, -2.212], [-2.173, 3.764, -2.212], [-4.346, 7.528, -2.212], [-8.692, -5.018, -1.332], [-2.173, 6.273, -1.332], [-6.519, -1.255, -1.332], [-8.692, 2.509, -1.332], [-2.173, -1.255, -1.332], [-4.346, 2.509, -1.332], [-6.519, 6.273, -1.332], [-8.692, -5.018, 1.332], [-2.173, 6.273, 1.332], [-6.519, -1.255, 1.332], [-8.692, 2.509, 1.332], [-2.173, -1.255, 1.332], [-4.346, 2.509, 1.332], [-6.519, 6.273, 1.332], [-6.519, -3.764, 2.212], [-8.692, 0.0, 2.212], [-4.346, 0.0, 2.212], [-6.519, 3.764, 2.212], [0.0, 0.0, 2.212], [-2.173, 3.764, 2.212], [-4.346, 7.528, 2.212], [-6.519, -3.764, 4.877], [-8.692, 0.0, 4.877], [-4.346, 0.0, 4.877], [-6.519, 3.764, 4.877], [0.0, 0.0, 4.877], [-2.173, 3.764, 4.877], [-4.346, 7.528, 4.877], [-8.692, -5.018, 5.757], [-2.173, 6.273, 5.757], [-6.519, -1.255, 5.757], [-8.692, 2.509, 5.757], [-2.173, -1.255, 5.757], [-4.346, 2.509, 5.757], [-6.519, 6.273, 5.757], [-8.78, -5.067, 8.402], [-2.26, 6.291, 8.374], [-6.483, -1.333, 8.469], [-8.734, 2.481, 8.422], [-2.214, -1.26, 8.421], [-4.36, 2.492, 8.473], [-6.576, 6.315, 8.411], [-8.697, -0.076, 8.885], [-0.059, -0.041, 9.239], [-2.2, 3.791, 9.276], [-6.607, -3.849, 9.358], [-6.562, 3.726, 9.297], [-4.441, 7.535, 9.373], [-4.374, 0.011, 9.462], [-6.272, 1.232, 11.751], [-6.697, 4.706, 11.706], [-1.844, 4.844, 11.785], [-3.672, -0.889, 11.904], [-3.626, 7.701, 11.899], [-7.608, -4.198, 11.868], [-9.976, 4.022, 11.962], [-8.516, 5.544, 13.074], [-1.944, 6.67, 13.136], [-4.494, 0.858, 13.187], [-4.282, 9.407, 13.219], [-6.246, 2.977, 13.208], [-8.789, -2.82, 13.219], [-9.167, 0.8, 13.441], [-2.631, 2.011, 13.454], [-4.832, 4.622, 13.543], [-6.932, -1.699, 13.532], [-6.925, 7.083, 13.554], [-0.582, -0.485, 13.626], [-8.895, -5.508, 13.801], [-4.597, -1.815, 13.992], [-4.559, 6.944, 14.035], [-6.824, 0.641, 14.059], [-8.897, 3.141, 14.062], [-2.505, 4.368, 14.063], [-6.7, -3.652, 15.012], [-4.515, 2.614, 15.056], [-6.697, 5.119, 15.079], [-2.345, 8.826, 15.075], [-2.408, 0.15, 15.085], [-8.866, -1.158, 15.101], [-9.112, 5.248, 15.266], [-9.112, -3.557, 15.315], [-4.769, 9.006, 15.328], [-2.589, 6.444, 15.346], [-4.788, 0.214, 15.34], [-6.904, 2.723, 15.362], [-10.744, 3.822, 15.72], [-2.047, 2.528, 15.738], [-8.584, 1.295, 15.787], [-6.426, -1.21, 15.801], [-6.411, 7.568, 15.795], [-4.236, 5.05, 15.826], [-8.405, 3.665, 16.679], [-4.042, 7.428, 16.699], [-8.381, -5.136, 16.669], [-4.051, -1.364, 16.702], [-1.847, 4.899, 16.715], [-6.216, 1.151, 16.72], [-10.041, 2.256, 17.123], [-5.683, 6.01, 17.153], [-1.321, 0.984, 17.138], [-5.689, -2.784, 17.129], [-3.483, 3.478, 17.138], [-7.853, -0.265, 17.167], [-8.091, 6.11, 17.378], [-3.739, 9.89, 17.405], [-8.084, -2.662, 17.41], [-3.731, 1.101, 17.421], [-1.562, 7.379, 17.428], [-5.892, 3.617, 17.445], [-10.249, 4.239, 18.567], [-5.914, 8.009, 18.562], [-1.554, 2.98, 18.567], [-5.902, -0.784, 18.564], [-3.727, 5.49, 18.554], [-8.084, 1.744, 18.552], [-7.855, 4.132, 18.844], [-3.516, 7.886, 18.854], [-7.848, -4.664, 18.836], [-3.507, -0.898, 18.854], [-1.332, 5.372, 18.866], [-5.679, 1.608, 18.865], [-1.873, 9.309, 19.271], [-6.22, 5.548, 19.289], [-1.867, 0.522, 19.279], [-6.212, -3.247, 19.275], [-4.037, 3.029, 19.286], [-8.388, -0.737, 19.293], [-8.583, 5.689, 20.219], [-4.237, 9.451, 20.22], [-8.575, -3.106, 20.216], [-4.232, 0.666, 20.222], [-2.064, 6.944, 20.213], [-6.41, 3.183, 20.208], [-2.599, 10.871, 20.646], [-6.944, 7.112, 20.656], [-2.591, 2.086, 20.649], [-6.94, -1.685, 20.647], [-4.767, 4.601, 20.643], [-9.117, 0.838, 20.637], [-8.892, 3.233, 20.932], [-4.547, 6.994, 20.946], [-8.882, -5.556, 20.933], [-4.543, -1.788, 20.944], [-2.368, 4.476, 20.946], [-6.714, 0.706, 20.942], [-2.377, 8.865, 22.063], [-6.717, 5.104, 22.074], [-2.373, 0.089, 22.076], [-6.712, -3.673, 22.091], [-4.544, 2.596, 22.073], [-8.893, -1.169, 22.068], [-9.113, 5.231, 22.378], [-4.774, 8.994, 22.379], [-9.11, -3.559, 22.374], [-4.77, 0.21, 22.383], [-2.596, 6.478, 22.366], [-6.943, 2.706, 22.35], [-10.749, 3.808, 22.794], [-6.414, 7.583, 22.813], [-2.053, 2.55, 22.8], [-6.408, -1.211, 22.798], [-4.232, 5.062, 22.799], [-8.58, 1.291, 22.788], [-8.389, 3.645, 23.72], [-4.046, 7.417, 23.737], [-8.387, -5.125, 23.758], [-4.045, -1.355, 23.763], [-1.872, 4.909, 23.742], [-6.225, 1.152, 23.75], [-10.035, 2.227, 24.136], [-5.682, 6.003, 24.15], [-1.333, 0.978, 24.152], [-5.691, -2.755, 24.181], [-3.505, 3.492, 24.149], [-7.861, -0.277, 24.151], [-8.075, 6.148, 24.453], [-3.739, 9.896, 24.454], [-8.08, -2.67, 24.461], [-3.733, 1.114, 24.464], [-1.561, 7.365, 24.444], [-5.899, 3.608, 24.4]]}}], "notes_on_the_results": {"notes": ["in cell 1 the two interfaces together are rich in the semiconductor's anions, as the search could choose among a face's endings and add atoms; a real contact with fewer to draw on could have another barrier", "the chemical potentials given are in the middle of the range that the two crystals allow; the search could add or remove atoms at those, as if from a reservoir, and the interface energy includes what that gained; had the two crystals been their only source, with pure elements left over, the same cells would give about 2.0 J/m², or less if those elements reacted in turn", "at electron barriers under 0.16 eV the Fermi level is inside r²SCAN's own conduction band, whose electrons may hold the barrier up", "the calculated gap is 0.2 to 0.4 eV narrower than the measured one"]}, "run_times": ["structure search with the learned potential PET-MAD (265 atoms): 1,284 s on 16 vCPUs (AMD EPYC).", "r²SCAN relaxation in our DFT code (265 atoms): 346 s on 60 vCPUs (AMD EPYC).", "r²SCAN single point in our DFT code (265 atoms): 3,678 s on 60 vCPUs (AMD EPYC)."]}